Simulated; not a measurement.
{"formula": "Mg4RhGa", "space_group": "C2/c", "property": "electric field gradients and quadrupole couplings", "method": {"name": "r²SCAN", "program": "dft", "known_error": "In our tests on 74 crystals, 83 quadrupole couplings of various elements lay typically 10% from the measured ones, and within 25% four times in five, though small ones can be far off."}, "notes": ["The gradients are for atoms at rest. Vzz is the tensor's principal value of largest size. A coupling is the size of eQVzz/h, for the isotope's tabulated quadrupole moment Q (Stone, IAEA, INDC(NDS)-0833, 2021). A site's number counts its element's sites in the structure's order."], "caution": "Some of these results are doubtful; see the notes after them.", "values": {"sites": {"Mg1": {"Vzz_1e21_V_per_m2": -1.76, "asymmetry": 0.03, "isotope": "25Mg", "quadrupole_coupling_size_MHz": 8.45, "highest_NQR_line_MHz": 2.54}, "Mg2": {"Vzz_1e21_V_per_m2": -1.39, "asymmetry": 0.73, "isotope": "25Mg", "quadrupole_coupling_size_MHz": 6.69, "highest_NQR_line_MHz": 1.85}, "Rh": {"Vzz_1e21_V_per_m2": -13.6, "asymmetry": 0.02}, "Ga": {"Vzz_1e21_V_per_m2": 5.59, "asymmetry": 0.02, "Vzz_axis": "at 76° to its shortest bond (to Mg)", "isotope": "69Ga", "quadrupole_coupling_size_MHz": 23.1, "highest_NQR_line_MHz": 11.6}}}, "structure": {"cell": {"a": 8.08, "b": 12.034, "c": 5.509, "beta": 115.85}, "sites": [["Mg", "8f", 0.1133, 0.1753, 0.0697], ["Mg", "8f", 0.2099, 0.4305, 0.3136], ["Rh", "4e", 0, 0.0052, 0.25], ["Ga", "4e", 0, 0.6304, 0.25]], "relaxed_in": "r²SCAN", "starting_structure": "a calculated one from the Alexandria database"}, "ground_state": {"method": "r²SCAN", "program": "dft", "energy_above_hull_meV_per_atom": 138, "magnetic_order": "none"}, "notes_on_the_results": {"notes": ["By Löwdin's projections, Ga's p orbital along the axis of Vzz holds 1.13 electrons, and the two across it 1.23 each on average. These counts move charge from anions to cations, so they compare only between sites with like neighbours, and to about 0.03 electron. In our tests an imbalance of under 0.2 electron followed the gradient poorly.", "At Mg1, Mg2 and Rh, a coarser mesh of k-points may change the gradient by up to a quarter, or by 0.04 × 10²¹ V/m² where it is small."]}, "run_times": {"this_property": ["r²SCAN single point with electric field gradients, 2 runs (12 atoms): 15 s (360 k-points) and 25 s (840 k-points) on 16 vCPUs (Intel Xeon).", "r²SCAN single point (12 atoms, 352 k-points): 27 s on 16 vCPUs (Intel Xeon).", "Together these used 18 vCPU-minutes."]}}